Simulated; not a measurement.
{"material": "amorphous Ba₀.₇Sr₀.₃O₁ on GaN", "family": "amorphous insulators on GaN and silicon carbide", "design": {"channel": "GaN", "host": "Ba", "guest": "Sr", "share": 0.3, "nitrogen": 0}, "what": "one periodic stack of amorphous Ba₀.₇Sr₀.₃O₁ and GaN(0001), with two interfaces", "formula": "Ba35Ga120Sr15H18N120O59", "method": "Quenched from the melt with the learned potential PET-MAD, and partly relaxed in r²SCAN with the channel's inner planes held. The barriers use this stack's line-up, HSE06 edges for the channel, and dielectric-dependent PBE0 edges for the vibrating glass. The channel is two mirrored halves, whose backs are capped with hydrogen and face each other across a gap.", "check_against_measurements": {"summary": "Barriers for holes were compared with 18 photoemission values from three groups, mostly of simple oxides on GaN. A change of insulator within one group's values was 0.63 eV off, against 1.03 eV for predicting no change, but among the metal oxides alone it was hardly better than predicting no change. Barriers for electrons failed the same check (1.6 eV off, no better than no change), and oxynitrides, the interface's own dipole and the other properties are unchecked.", "properties": {"barrier for holes": {"bar": "missed, with an error in a change of 0.63 eV, where 0.5 was allowed and predicting no change gives 1.03", "least_change_taken_as_resolved": "0.65 eV"}}, "failed": {"barrier for electrons": "an error in a change of 1.63 eV, against a bar of 0.50 and 1.60 for predicting no change"}}, "known_limit": "Against 12 measured cases on GaN and SiC, ten of this method's conduction edges were within about 0.8 eV, as often high as low. MgO's was about 3 eV too low, and that of an oxide of Al and Ti 1.5 eV too high. So a change in the barrier for electrons between insulators was no better than predicting none.", "caveats": ["By our own rule, a cell is partly crystallised if its cations' strongest Bragg peak is over half a perfect crystal's. Glassy ones have 0.15 to 0.4 of it, and some lie between.", "The hybrid's gaps of these glasses can miss those of real films by about 2 eV either way. Silica's is 9.9 eV against a measured 8.9 (Afanas'ev and Stesmans, 2000), and MgO's barriers on GaN are 2.3 eV for holes and 0.1 for electrons, against a measured 1.2 and 2.8 (Supardan and colleagues, 2019)."], "quench_ps": 13.8, "partly_crystallised": false, "strongest_bragg_peak_of_the_cations": 0.263, "barriers_ev": {"electrons": 0.427, "holes": 0.045}, "r2scan_gap_at_one_k_point_ev": 1.617, "largest_force_left_ev_angstrom": 0.119, "structure_from_learned_potential": {"lattice_angstrom": [[9.567, 5.524, 0.0], [-9.567, 5.524, 0.0], [0.0, 0.0, 55.986]], "sites_fractional": [["Ga", 0.0052, 0.5104, 0.5036], ["Ga", 0.1744, 0.8382, 0.5026], ["Ga", 0.0013, 0.9938, 0.5028], ["Ga", 0.185, 0.3345, 0.4972], ["Ga", 0.3329, 0.6666, 0.5032], ["Ga", 0.336, 0.1856, 0.4966], ["Ga", 0.4827, 0.4869, 0.499], ["Ga", 0.668, 0.8419, 0.5038], ["Ga", 0.5007, 0.005, 0.4941], ["Ga", 0.6578, 0.3186, 0.5019], ["Ga", 0.8173, 0.6514, 0.5029], ["Ga", 0.8446, 0.1718, 0.5041], ["N", 0.1712, 0.672, 0.4902], ["N", 0.335, 0.0116, 0.4894], ["N", 0.1595, 0.1582, 0.4875], ["N", 0.3341, 0.5094, 0.4871], ["N", 0.4984, 0.835, 0.4904], ["N", 0.5089, 0.3382, 0.4874], ["N", 0.6557, 0.6646, 0.4917], ["N", 0.838, 0.0022, 0.4911], ["N", 0.6759, 0.1648, 0.4891], ["N", 0.8283, 0.4898, 0.4911], ["N", 0.9947, 0.8219, 0.4916], ["N", 0.0118, 0.34, 0.492], ["Ga", 0.1672, 0.6667, 0.4555], ["Ga", 0.331, 0.9999, 0.4537], ["Ga", 0.1639, 0.1644, 0.4532], ["Ga", 0.3337, 0.5022, 0.4533], ["Ga", 0.4998, 0.8305, 0.4547], ["Ga", 0.5026, 0.3348, 0.4532], ["Ga", 0.666, 0.6672, 0.4557], ["Ga", 0.8342, 0.0008, 0.4559], ["Ga", 0.6705, 0.1688, 0.4541], ["Ga", 0.8333, 0.4992, 0.4557], ["Ga", 0.999, 0.8314, 0.4559], ["Ga", 0.0007, 0.3347, 0.4557], ["N", 0.0, 0.5, 0.4433], ["N", 0.1667, 0.8333, 0.4433], ["N", 0.0, 0.0, 0.4433], ["N", 0.1667, 0.3333, 0.4433], ["N", 0.3333, 0.6667, 0.4433], ["N", 0.3333, 0.1667, 0.4433], ["N", 0.5, 0.5, 0.4433], ["N", 0.6667, 0.8333, 0.4433], ["N", 0.5, 0.0, 0.4433], ["N", 0.6667, 0.3333, 0.4433], ["N", 0.8333, 0.6667, 0.4433], ["N", 0.8333, 0.1667, 0.4433], ["Ga", 0.0, 0.5, 0.4084], ["Ga", 0.1667, 0.8333, 0.4084], ["Ga", 0.0, 0.0, 0.4084], ["Ga", 0.1667, 0.3333, 0.4084], ["Ga", 0.3333, 0.6667, 0.4084], ["Ga", 0.3333, 0.1667, 0.4084], ["Ga", 0.5, 0.5, 0.4084], ["Ga", 0.6667, 0.8333, 0.4084], ["Ga", 0.5, 0.0, 0.4084], ["Ga", 0.6667, 0.3333, 0.4084], ["Ga", 0.8333, 0.6667, 0.4084], ["Ga", 0.8333, 0.1667, 0.4084], ["N", 0.1667, 0.6667, 0.3969], ["N", 0.3333, 1.0, 0.3969], ["N", 0.1667, 0.1667, 0.3969], ["N", 0.3333, 0.5, 0.3969], ["N", 0.5, 0.8333, 0.3969], ["N", 0.5, 0.3333, 0.3969], ["N", 0.6667, 0.6667, 0.3969], ["N", 0.8333, 1.0, 0.3969], ["N", 0.6667, 0.1667, 0.3969], ["N", 0.8333, 0.5, 0.3969], ["N", 0.0, 0.8333, 0.3969], ["N", 1.0, 0.3333, 0.3969], ["Ga", 0.1667, 0.6667, 0.362], ["Ga", 0.3333, 1.0, 0.362], ["Ga", 0.1667, 0.1667, 0.362], ["Ga", 0.3333, 0.5, 0.362], ["Ga", 0.5, 0.8333, 0.362], ["Ga", 0.5, 0.3333, 0.362], ["Ga", 0.6667, 0.6667, 0.362], ["Ga", 0.8333, 1.0, 0.362], ["Ga", 0.6667, 0.1667, 0.362], ["Ga", 0.8333, 0.5, 0.362], ["Ga", 0.0, 0.8333, 0.362], ["Ga", 1.0, 0.3333, 0.362], ["N", 0.0, 0.5, 0.3506], ["N", 0.1667, 0.8333, 0.3506], ["N", 0.0, 0.0, 0.3506], ["N", 0.1667, 0.3333, 0.3506], ["N", 0.3333, 0.6667, 0.3506], ["N", 0.3333, 0.1667, 0.3506], ["N", 0.5, 0.5, 0.3506], ["N", 0.6667, 0.8333, 0.3506], ["N", 0.5, 0.0, 0.3506], ["N", 0.6667, 0.3333, 0.3506], ["N", 0.8333, 0.6667, 0.3506], ["N", 0.8333, 0.1667, 0.3506], ["Ga", 0.0, 0.5, 0.3156], ["Ga", 0.1667, 0.8333, 0.3156], ["Ga", 0.0, 0.0, 0.3156], ["Ga", 0.1667, 0.3333, 0.3156], ["Ga", 0.3333, 0.6667, 0.3156], ["Ga", 0.3333, 0.1667, 0.3156], ["Ga", 0.5, 0.5, 0.3156], ["Ga", 0.6667, 0.8333, 0.3156], ["Ga", 0.5, 0.0, 0.3156], ["Ga", 0.6667, 0.3333, 0.3156], ["Ga", 0.8333, 0.6667, 0.3156], ["Ga", 0.8333, 0.1667, 0.3156], ["N", 0.1667, 0.6667, 0.3042], ["N", 0.3333, 1.0, 0.3042], ["N", 0.1667, 0.1667, 0.3042], ["N", 0.3333, 0.5, 0.3042], ["N", 0.5, 0.8333, 0.3042], ["N", 0.5, 0.3333, 0.3042], ["N", 0.6667, 0.6667, 0.3042], ["N", 0.8333, 1.0, 0.3042], ["N", 0.6667, 0.1667, 0.3042], ["N", 0.8333, 0.5, 0.3042], ["N", 0.0, 0.8333, 0.3042], ["N", 1.0, 0.3333, 0.3042], ["H", 0.3333, 1.0, 0.2859], ["H", 0.1667, 0.1667, 0.2859], ["H", 0.3333, 0.5, 0.2859], ["H", 0.5, 0.8333, 0.2859], ["H", 0.6667, 0.6667, 0.2859], ["H", 0.6667, 0.1667, 0.2859], ["H", 0.8333, 0.5, 0.2859], ["H", 0.0, 0.8333, 0.2859], ["H", 1.0, 0.3333, 0.2859], ["Ga", 0.9978, 0.5047, 0.9975], ["Ga", 0.176, 0.8575, 0.0021], ["Ga", 0.0071, 0.0036, 0.0083], ["Ga", 0.1728, 0.3369, 0.9972], ["Ga", 0.339, 0.6909, 0.0002], ["Ga", 0.3198, 0.1499, 0.0032], ["Ga", 0.5037, 0.5, 0.9961], ["Ga", 0.6701, 0.8332, 0.9973], ["Ga", 0.4901, 0.9802, 0.0029], ["Ga", 0.6525, 0.3161, 0.9987], ["Ga", 0.8395, 0.6732, 0.9988], ["Ga", 0.841, 0.1698, 0.9966], ["N", 0.1634, 0.6758, 0.0103], ["N", 0.3439, 0.0029, 0.0155], ["N", 0.1686, 0.1752, 0.0135], ["N", 0.3373, 0.5115, 0.0081], ["N", 0.512, 0.83, 0.0139], ["N", 0.4897, 0.3269, 0.0103], ["N", 0.6694, 0.6667, 0.0099], ["N", 0.837, 0.002, 0.0105], ["N", 0.6659, 0.1554, 0.0101], ["N", 0.8248, 0.4941, 0.0094], ["N", 0.0007, 0.8332, 0.0137], ["N", 0.0044, 0.339, 0.0095], ["Ga", 0.1657, 0.6666, 0.0459], ["Ga", 0.3347, 0.0002, 0.0489], ["Ga", 0.1689, 0.1705, 0.048], ["Ga", 0.3349, 0.5019, 0.0447], ["Ga", 0.5016, 0.8323, 0.0476], ["Ga", 0.4999, 0.3341, 0.0457], ["Ga", 0.6666, 0.6668, 0.0451], ["Ga", 0.83, 0.0, 0.0463], ["Ga", 0.6672, 0.1656, 0.0456], ["Ga", 0.8322, 0.499, 0.0451], ["Ga", 0.9992, 0.8305, 0.0481], ["Ga", 0.0008, 0.3341, 0.0449], ["N", 0.0, 0.5, 0.0578], ["N", 0.1667, 0.8333, 0.0578], ["N", 0.0, 0.0, 0.0578], ["N", 0.1667, 0.3333, 0.0578], ["N", 0.3333, 0.6667, 0.0578], ["N", 0.3333, 0.1667, 0.0578], ["N", 0.5, 0.5, 0.0578], ["N", 0.6667, 0.8333, 0.0578], ["N", 0.5, 0.0, 0.0578], ["N", 0.6667, 0.3333, 0.0578], ["N", 0.8333, 0.6667, 0.0578], ["N", 0.8333, 0.1667, 0.0578], ["Ga", 0.0, 0.5, 0.0928], ["Ga", 0.1667, 0.8333, 0.0928], ["Ga", 0.0, 0.0, 0.0928], ["Ga", 0.1667, 0.3333, 0.0928], ["Ga", 0.3333, 0.6667, 0.0928], ["Ga", 0.3333, 0.1667, 0.0928], ["Ga", 0.5, 0.5, 0.0928], ["Ga", 0.6667, 0.8333, 0.0928], ["Ga", 0.5, 0.0, 0.0928], ["Ga", 0.6667, 0.3333, 0.0928], ["Ga", 0.8333, 0.6667, 0.0928], ["Ga", 0.8333, 0.1667, 0.0928], ["N", 0.1667, 0.6667, 0.1042], ["N", 0.3333, 1.0, 0.1042], ["N", 0.1667, 0.1667, 0.1042], ["N", 0.3333, 0.5, 0.1042], ["N", 0.5, 0.8333, 0.1042], ["N", 0.5, 0.3333, 0.1042], ["N", 0.6667, 0.6667, 0.1042], ["N", 0.8333, 1.0, 0.1042], ["N", 0.6667, 0.1667, 0.1042], ["N", 0.8333, 0.5, 0.1042], ["N", 0.0, 0.8333, 0.1042], ["N", 1.0, 0.3333, 0.1042], ["Ga", 0.1667, 0.6667, 0.1392], ["Ga", 0.3333, 1.0, 0.1392], ["Ga", 0.1667, 0.1667, 0.1392], ["Ga", 0.3333, 0.5, 0.1392], ["Ga", 0.5, 0.8333, 0.1392], ["Ga", 0.5, 0.3333, 0.1392], ["Ga", 0.6667, 0.6667, 0.1392], ["Ga", 0.8333, 1.0, 0.1392], ["Ga", 0.6667, 0.1667, 0.1392], ["Ga", 0.8333, 0.5, 0.1392], ["Ga", 0.0, 0.8333, 0.1392], ["Ga", 1.0, 0.3333, 0.1392], ["N", 0.0, 0.5, 0.1506], ["N", 0.1667, 0.8333, 0.1506], ["N", 0.0, 0.0, 0.1506], ["N", 0.1667, 0.3333, 0.1506], ["N", 0.3333, 0.6667, 0.1506], ["N", 0.3333, 0.1667, 0.1506], ["N", 0.5, 0.5, 0.1506], ["N", 0.6667, 0.8333, 0.1506], ["N", 0.5, 0.0, 0.1506], ["N", 0.6667, 0.3333, 0.1506], ["N", 0.8333, 0.6667, 0.1506], ["N", 0.8333, 0.1667, 0.1506], ["Ga", 0.0, 0.5, 0.1856], ["Ga", 0.1667, 0.8333, 0.1856], ["Ga", 0.0, 0.0, 0.1856], ["Ga", 0.1667, 0.3333, 0.1856], ["Ga", 0.3333, 0.6667, 0.1856], ["Ga", 0.3333, 0.1667, 0.1856], ["Ga", 0.5, 0.5, 0.1856], ["Ga", 0.6667, 0.8333, 0.1856], ["Ga", 0.5, 0.0, 0.1856], ["Ga", 0.6667, 0.3333, 0.1856], ["Ga", 0.8333, 0.6667, 0.1856], ["Ga", 0.8333, 0.1667, 0.1856], ["N", 0.1667, 0.6667, 0.197], ["N", 0.3333, 1.0, 0.197], ["N", 0.1667, 0.1667, 0.197], ["N", 0.3333, 0.5, 0.197], ["N", 0.5, 0.8333, 0.197], ["N", 0.5, 0.3333, 0.197], ["N", 0.6667, 0.6667, 0.197], ["N", 0.8333, 1.0, 0.197], ["N", 0.6667, 0.1667, 0.197], ["N", 0.8333, 0.5, 0.197], ["N", 0.0, 0.8333, 0.197], ["N", 1.0, 0.3333, 0.197], ["H", 0.3333, 1.0, 0.2152], ["H", 0.1667, 0.1667, 0.2152], ["H", 0.3333, 0.5, 0.2152], ["H", 0.5, 0.8333, 0.2152], ["H", 0.6667, 0.6667, 0.2152], ["H", 0.6667, 0.1667, 0.2152], ["H", 0.8333, 0.5, 0.2152], ["H", 0.0, 0.8333, 0.2152], ["H", 1.0, 0.3333, 0.2152], ["O", 0.6808, 0.767, 0.8249], ["Sr", 0.9586, 0.1851, 0.7845], ["Ba", 0.123, 0.3932, 0.5505], ["O", 0.1627, 0.663, 0.6706], ["Ba", 0.5711, 0.6403, 0.5565], ["O", 0.7099, 0.3203, 0.6982], ["O", 0.0059, 0.5273, 0.9648], ["O", 0.0668, 0.0303, 0.6442], ["O", 0.606, 0.4169, 0.5911], ["O", 0.4497, 0.9312, 0.7099], ["O", 0.7609, 0.0132, 0.7528], ["Ba", 0.3522, 0.4459, 0.7437], ["O", 0.8891, 0.7923, 0.7106], ["O", 0.4073, 0.861, 0.8581], ["Ba", 0.2782, 0.1744, 0.6666], ["Ba", 0.4684, 0.1679, 0.7177], ["O", 0.0172, 0.5426, 0.5362], ["Ba", 0.6815, 0.9844, 0.8389], ["O", 0.2248, 0.87, 0.5341], ["Ba", 0.7388, 0.7843, 0.7781], ["Sr", 0.0039, 0.0471, 0.7274], ["O", 0.8536, 0.2007, 0.5367], ["Ba", 0.9771, 0.185, 0.6227], ["O", 0.2726, 0.3973, 0.6478], ["O", 0.6688, 0.8726, 0.536], ["O", 0.7589, 0.7967, 0.5886], ["Ba", 0.5723, 0.1818, 0.6103], ["O", 0.8878, 0.3555, 0.7767], ["O", 0.7262, 0.0833, 0.5945], ["Ba", 0.3568, 0.1936, 0.9454], ["O", 0.571, 0.0522, 0.8062], ["Ba", 0.5953, 0.5884, 0.8589], ["Ba", 0.6247, 0.8427, 0.7174], ["Ba", 0.7426, 0.5537, 0.7291], ["Sr", 0.0206, 0.6019, 0.7712], ["O", 0.8885, 0.7211, 0.9672], ["Sr", 0.6089, 0.0548, 0.9512], ["Ba", 0.9039, 0.0309, 0.567], ["O", 0.2514, 0.6803, 0.9182], ["Ba", 0.8646, 0.8798, 0.6696], ["O", 0.1792, 0.1391, 0.5882], ["Ba", 0.3595, 0.6073, 0.8049], ["Sr", 0.1634, 0.7724, 0.9485], ["O", 0.946, 0.1028, 0.826], ["Ba", 0.67, 0.3312, 0.7914], ["Sr", 0.9969, 0.7708, 0.5516], ["O", 0.023, 0.9969, 0.7755], ["O", 0.9813, 0.5673, 0.728], ["Ba", 0.132, 0.4174, 0.6836], ["Sr", 0.6146, 0.0451, 0.5529], ["O", 0.044, 0.7007, 0.5918], ["O", 0.4038, 0.0559, 0.6452], ["Ba", 0.5224, 0.582, 0.6637], ["Ba", 0.8815, 0.5281, 0.6732], ["Ba", 0.1814, 0.9513, 0.6134], ["O", 0.759, 0.6249, 0.6494], ["O", 0.3802, 0.8481, 0.976], ["Ba", 0.954, 0.9586, 0.9502], ["O", 0.4828, 0.0964, 0.9215], ["O", 0.6118, 0.2664, 0.9671], ["O", 0.4918, 0.6939, 0.7632], ["Ba", 0.1421, 0.5693, 0.6212], ["O", 0.3884, 0.6559, 0.5946], ["Sr", 0.5981, 0.8459, 0.6109], ["Ba", 0.3097, 0.9477, 0.8945], ["O", 0.4831, 0.2475, 0.7594], ["Ba", 0.4745, 0.6654, 0.9392], ["O", 0.5053, 0.5563, 0.707], ["Ba", 0.7411, 0.4957, 0.9464], ["O", 0.6656, 0.8558, 0.965], ["O", 0.5854, 0.2379, 0.5316], ["O", 0.2105, 0.0653, 0.707], ["Sr", 0.1922, 0.266, 0.8341], ["Ba", 0.781, 0.4083, 0.5577], ["Sr", 0.2661, 0.1514, 0.7821], ["O", 0.529, 0.4956, 0.9637], ["O", 0.8465, 0.0698, 0.6956], ["Ba", 0.1377, 0.8004, 0.7106], ["O", 0.853, 0.1715, 0.9638], ["Ba", 0.7154, 0.1402, 0.6705], ["O", 0.0421, 0.0029, 0.5345], ["Sr", 0.3423, 0.9319, 0.8231], ["Sr", 0.7967, 0.6289, 0.6081], ["O", 0.2307, 0.3428, 0.7928], ["Sr", 0.3405, 0.6529, 0.8793], ["Ba", 0.0465, 0.37, 0.9409], ["O", 0.7752, 0.6151, 0.5351], ["O", 0.9309, 0.3469, 0.6507], ["O", 0.3504, 0.4975, 0.8487], ["Ba", 0.982, 0.9047, 0.8186], ["O", 0.3333, 0.3398, 0.5213], ["O", 0.2485, 0.7572, 0.7921], ["Ba", 0.4985, 0.9319, 0.7663], ["O", 0.3439, 0.6363, 0.5349], ["O", 0.5895, 0.843, 0.6553], ["Ba", 0.3157, 0.1261, 0.5526], ["O", 0.4132, 0.0004, 0.5798], ["Sr", 0.279, 0.752, 0.5658], ["Ba", 0.8697, 0.2818, 0.7318], ["O", 0.1392, 0.9558, 0.9256], ["O", 0.1856, 0.3048, 0.9654], ["O", 0.0914, 0.3758, 0.5935], ["O", 0.1101, 0.3103, 0.7273], ["O", 0.2399, 0.0813, 0.8243], ["O", 0.2024, 0.0058, 0.9786], ["Ba", 0.3428, 0.3949, 0.6039], ["O", 0.7981, 0.5926, 0.7752], ["Sr", 0.3892, 0.8626, 0.6681], ["O", 0.545, 0.6649, 0.8962]]}, "structure_after_r2scan": {"lattice_angstrom": [[9.567, 5.524, 0.0], [-9.567, 5.524, 0.0], [0.0, 0.0, 55.986]], "sites_fractional": [["Ga", 0.0041, 0.5077, 0.5041], ["Ga", 0.1709, 0.8355, 0.5028], ["Ga", 0.9992, 0.9932, 0.5029], ["Ga", 0.1837, 0.3328, 0.4977], ["Ga", 0.3305, 0.6635, 0.5032], ["Ga", 0.3349, 0.1851, 0.4978], ["Ga", 0.4832, 0.4854, 0.499], ["Ga", 0.6655, 0.8393, 0.5041], ["Ga", 0.4995, 0.0052, 0.4952], ["Ga", 0.6565, 0.3168, 0.502], ["Ga", 0.8157, 0.6495, 0.503], ["Ga", 0.8412, 0.1688, 0.5043], ["N", 0.1689, 0.6698, 0.4902], ["N", 0.333, 0.0101, 0.4898], ["N", 0.1589, 0.1571, 0.4876], ["N", 0.3336, 0.5063, 0.4872], ["N", 0.4961, 0.8341, 0.4905], ["N", 0.5075, 0.336, 0.4874], ["N", 0.655, 0.6633, 0.4915], ["N", 0.8353, 1.0, 0.4911], ["N", 0.6746, 0.1635, 0.4889], ["N", 0.8278, 0.4883, 0.4912], ["N", 0.9927, 0.821, 0.4915], ["N", 0.0102, 0.3377, 0.4921], ["Ga", 0.1669, 0.6665, 0.4557], ["Ga", 0.3311, 0.0003, 0.4543], ["Ga", 0.1641, 0.1644, 0.4535], ["Ga", 0.3336, 0.5018, 0.4534], ["Ga", 0.4995, 0.831, 0.4551], ["Ga", 0.5022, 0.3344, 0.4534], ["Ga", 0.6657, 0.6671, 0.4558], ["Ga", 0.8339, 0.0005, 0.4561], ["Ga", 0.6701, 0.1682, 0.4543], ["Ga", 0.8331, 0.4987, 0.456], ["Ga", 0.9986, 0.8311, 0.4562], ["Ga", 0.0007, 0.3345, 0.4561], ["N", 0.0, 0.5, 0.4433], ["N", 0.1667, 0.8333, 0.4433], ["N", 0.0, 0.0, 0.4433], ["N", 0.1667, 0.3333, 0.4433], ["N", 0.3333, 0.6667, 0.4433], ["N", 0.3333, 0.1667, 0.4433], ["N", 0.5, 0.5, 0.4433], ["N", 0.6667, 0.8333, 0.4433], ["N", 0.5, 0.0, 0.4433], ["N", 0.6667, 0.3333, 0.4433], ["N", 0.8333, 0.6667, 0.4433], ["N", 0.8333, 0.1667, 0.4433], ["Ga", 0.0, 0.5, 0.4084], ["Ga", 0.1667, 0.8333, 0.4084], ["Ga", 0.0, 0.0, 0.4084], ["Ga", 0.1667, 0.3333, 0.4084], ["Ga", 0.3333, 0.6667, 0.4084], ["Ga", 0.3333, 0.1667, 0.4084], ["Ga", 0.5, 0.5, 0.4084], ["Ga", 0.6667, 0.8333, 0.4084], ["Ga", 0.5, 0.0, 0.4084], ["Ga", 0.6667, 0.3333, 0.4084], ["Ga", 0.8333, 0.6667, 0.4084], ["Ga", 0.8333, 0.1667, 0.4084], ["N", 0.1667, 0.6667, 0.3969], ["N", 0.3333, 1.0, 0.3969], ["N", 0.1667, 0.1667, 0.3969], ["N", 0.3333, 0.5, 0.3969], ["N", 0.5, 0.8333, 0.3969], ["N", 0.5, 0.3333, 0.3969], ["N", 0.6667, 0.6667, 0.3969], ["N", 0.8333, 1.0, 0.3969], ["N", 0.6667, 0.1667, 0.3969], ["N", 0.8333, 0.5, 0.3969], ["N", 0.0, 0.8333, 0.3969], ["N", 1.0, 0.3333, 0.3969], ["Ga", 0.1667, 0.6667, 0.362], ["Ga", 0.3333, 1.0, 0.362], ["Ga", 0.1667, 0.1667, 0.362], ["Ga", 0.3333, 0.5, 0.362], ["Ga", 0.5, 0.8333, 0.362], ["Ga", 0.5, 0.3333, 0.362], ["Ga", 0.6667, 0.6667, 0.362], ["Ga", 0.8333, 1.0, 0.362], ["Ga", 0.6667, 0.1667, 0.362], ["Ga", 0.8333, 0.5, 0.362], ["Ga", 0.0, 0.8333, 0.362], ["Ga", 1.0, 0.3333, 0.362], ["N", 0.0, 0.5, 0.3506], ["N", 0.1667, 0.8333, 0.3506], ["N", 0.0, 0.0, 0.3506], ["N", 0.1667, 0.3333, 0.3506], ["N", 0.3333, 0.6667, 0.3506], ["N", 0.3333, 0.1667, 0.3506], ["N", 0.5, 0.5, 0.3506], ["N", 0.6667, 0.8333, 0.3506], ["N", 0.5, 0.0, 0.3506], ["N", 0.6667, 0.3333, 0.3506], ["N", 0.8333, 0.6667, 0.3506], ["N", 0.8333, 0.1667, 0.3506], ["Ga", 0.0, 0.5, 0.3156], ["Ga", 0.1667, 0.8333, 0.3156], ["Ga", 0.0, 0.0, 0.3156], ["Ga", 0.1667, 0.3333, 0.3156], ["Ga", 0.3333, 0.6667, 0.3156], ["Ga", 0.3333, 0.1667, 0.3156], ["Ga", 0.5, 0.5, 0.3156], ["Ga", 0.6667, 0.8333, 0.3156], ["Ga", 0.5, 0.0, 0.3156], ["Ga", 0.6667, 0.3333, 0.3156], ["Ga", 0.8333, 0.6667, 0.3156], ["Ga", 0.8333, 0.1667, 0.3156], ["N", 0.1667, 0.6667, 0.3042], ["N", 0.3333, 1.0, 0.3042], ["N", 0.1667, 0.1667, 0.3042], ["N", 0.3333, 0.5, 0.3042], ["N", 0.5, 0.8333, 0.3042], ["N", 0.5, 0.3333, 0.3042], ["N", 0.6667, 0.6667, 0.3042], ["N", 0.8333, 1.0, 0.3042], ["N", 0.6667, 0.1667, 0.3042], ["N", 0.8333, 0.5, 0.3042], ["N", 0.0, 0.8333, 0.3042], ["N", 1.0, 0.3333, 0.3042], ["H", 0.3333, 1.0, 0.2859], ["H", 0.1667, 0.1667, 0.2859], ["H", 0.3333, 0.5, 0.2859], ["H", 0.5, 0.8333, 0.2859], ["H", 0.6667, 0.6667, 0.2859], ["H", 0.6667, 0.1667, 0.2859], ["H", 0.8333, 0.5, 0.2859], ["H", 0.0, 0.8333, 0.2859], ["H", 1.0, 0.3333, 0.2859], ["Ga", 0.9947, 0.502, 0.9976], ["Ga", 0.1705, 0.8521, 0.0022], ["Ga", 0.0209, 0.0035, 0.004], ["Ga", 0.1719, 0.3389, 0.9974], ["Ga", 0.3383, 0.6904, 0.0005], ["Ga", 0.3203, 0.1567, 0.0051], ["Ga", 0.5037, 0.5, 0.9967], ["Ga", 0.671, 0.8352, 0.9971], ["Ga", 0.489, 0.983, 0.0021], ["Ga", 0.6517, 0.314, 0.9996], ["Ga", 0.8364, 0.6714, 0.9987], ["Ga", 0.8404, 0.1669, 0.9962], ["N", 0.1627, 0.6737, 0.0103], ["N", 0.3395, 0.0029, 0.0146], ["N", 0.1688, 0.1799, 0.0141], ["N", 0.3377, 0.5127, 0.0084], ["N", 0.5108, 0.8327, 0.0134], ["N", 0.4917, 0.3291, 0.0112], ["N", 0.6676, 0.6671, 0.01], ["N", 0.8448, 0.0013, 0.0092], ["N", 0.6659, 0.1536, 0.0105], ["N", 0.8228, 0.4929, 0.0096], ["N", 0.997, 0.8279, 0.014], ["N", 0.0025, 0.338, 0.0095], ["Ga", 0.1652, 0.6664, 0.0459], ["Ga", 0.3346, 0.9999, 0.0485], ["Ga", 0.1662, 0.1693, 0.0481], ["Ga", 0.3345, 0.5017, 0.0448], ["Ga", 0.502, 0.8328, 0.0473], ["Ga", 0.5002, 0.3347, 0.0462], ["Ga", 0.6667, 0.6671, 0.0451], ["Ga", 0.8333, 0.0001, 0.0452], ["Ga", 0.6674, 0.1648, 0.0457], ["Ga", 0.832, 0.4994, 0.0452], ["Ga", 0.9984, 0.8314, 0.0478], ["Ga", 0.0004, 0.3336, 0.0449], ["N", 0.0, 0.5, 0.0578], ["N", 0.1667, 0.8333, 0.0578], ["N", 0.0, 0.0, 0.0578], ["N", 0.1667, 0.3333, 0.0578], ["N", 0.3333, 0.6667, 0.0578], ["N", 0.3333, 0.1667, 0.0578], ["N", 0.5, 0.5, 0.0578], ["N", 0.6667, 0.8333, 0.0578], ["N", 0.5, 0.0, 0.0578], ["N", 0.6667, 0.3333, 0.0578], ["N", 0.8333, 0.6667, 0.0578], ["N", 0.8333, 0.1667, 0.0578], ["Ga", 0.0, 0.5, 0.0928], ["Ga", 0.1667, 0.8333, 0.0928], ["Ga", 0.0, 0.0, 0.0928], ["Ga", 0.1667, 0.3333, 0.0928], ["Ga", 0.3333, 0.6667, 0.0928], ["Ga", 0.3333, 0.1667, 0.0928], ["Ga", 0.5, 0.5, 0.0928], ["Ga", 0.6667, 0.8333, 0.0928], ["Ga", 0.5, 0.0, 0.0928], ["Ga", 0.6667, 0.3333, 0.0928], ["Ga", 0.8333, 0.6667, 0.0928], ["Ga", 0.8333, 0.1667, 0.0928], ["N", 0.1667, 0.6667, 0.1042], ["N", 0.3333, 1.0, 0.1042], ["N", 0.1667, 0.1667, 0.1042], ["N", 0.3333, 0.5, 0.1042], ["N", 0.5, 0.8333, 0.1042], ["N", 0.5, 0.3333, 0.1042], ["N", 0.6667, 0.6667, 0.1042], ["N", 0.8333, 1.0, 0.1042], ["N", 0.6667, 0.1667, 0.1042], ["N", 0.8333, 0.5, 0.1042], ["N", 0.0, 0.8333, 0.1042], ["N", 1.0, 0.3333, 0.1042], ["Ga", 0.1667, 0.6667, 0.1392], ["Ga", 0.3333, 1.0, 0.1392], ["Ga", 0.1667, 0.1667, 0.1392], ["Ga", 0.3333, 0.5, 0.1392], ["Ga", 0.5, 0.8333, 0.1392], ["Ga", 0.5, 0.3333, 0.1392], ["Ga", 0.6667, 0.6667, 0.1392], ["Ga", 0.8333, 1.0, 0.1392], ["Ga", 0.6667, 0.1667, 0.1392], ["Ga", 0.8333, 0.5, 0.1392], ["Ga", 0.0, 0.8333, 0.1392], ["Ga", 1.0, 0.3333, 0.1392], ["N", 0.0, 0.5, 0.1506], ["N", 0.1667, 0.8333, 0.1506], ["N", 0.0, 0.0, 0.1506], ["N", 0.1667, 0.3333, 0.1506], ["N", 0.3333, 0.6667, 0.1506], ["N", 0.3333, 0.1667, 0.1506], ["N", 0.5, 0.5, 0.1506], ["N", 0.6667, 0.8333, 0.1506], ["N", 0.5, 0.0, 0.1506], ["N", 0.6667, 0.3333, 0.1506], ["N", 0.8333, 0.6667, 0.1506], ["N", 0.8333, 0.1667, 0.1506], ["Ga", 0.0, 0.5, 0.1856], ["Ga", 0.1667, 0.8333, 0.1856], ["Ga", 0.0, 0.0, 0.1856], ["Ga", 0.1667, 0.3333, 0.1856], ["Ga", 0.3333, 0.6667, 0.1856], ["Ga", 0.3333, 0.1667, 0.1856], ["Ga", 0.5, 0.5, 0.1856], ["Ga", 0.6667, 0.8333, 0.1856], ["Ga", 0.5, 0.0, 0.1856], ["Ga", 0.6667, 0.3333, 0.1856], ["Ga", 0.8333, 0.6667, 0.1856], ["Ga", 0.8333, 0.1667, 0.1856], ["N", 0.1667, 0.6667, 0.197], ["N", 0.3333, 1.0, 0.197], ["N", 0.1667, 0.1667, 0.197], ["N", 0.3333, 0.5, 0.197], ["N", 0.5, 0.8333, 0.197], ["N", 0.5, 0.3333, 0.197], ["N", 0.6667, 0.6667, 0.197], ["N", 0.8333, 1.0, 0.197], ["N", 0.6667, 0.1667, 0.197], ["N", 0.8333, 0.5, 0.197], ["N", 0.0, 0.8333, 0.197], ["N", 1.0, 0.3333, 0.197], ["H", 0.3333, 1.0, 0.2152], ["H", 0.1667, 0.1667, 0.2152], ["H", 0.3333, 0.5, 0.2152], ["H", 0.5, 0.8333, 0.2152], ["H", 0.6667, 0.6667, 0.2152], ["H", 0.6667, 0.1667, 0.2152], ["H", 0.8333, 0.5, 0.2152], ["H", 0.0, 0.8333, 0.2152], ["H", 1.0, 0.3333, 0.2152], ["O", 0.6655, 0.7788, 0.8296], ["Sr", 0.9295, 0.1809, 0.7896], ["Ba", 0.1109, 0.3753, 0.5514], ["O", 0.1165, 0.6449, 0.6694], ["Ba", 0.5533, 0.6239, 0.5566], ["O", 0.689, 0.3237, 0.7029], ["O", 0.9954, 0.522, 0.9651], ["O", 0.0262, 0.9993, 0.6437], ["O", 0.5858, 0.3963, 0.5902], ["O", 0.4354, 0.9379, 0.7072], ["O", 0.7492, 0.0232, 0.7548], ["Ba", 0.3151, 0.4492, 0.7455], ["O", 0.8531, 0.7976, 0.7115], ["O", 0.3819, 0.8792, 0.8651], ["Ba", 0.2341, 0.1491, 0.6672], ["Ba", 0.4379, 0.1594, 0.7212], ["O", 0.0139, 0.5336, 0.5367], ["Ba", 0.6605, 0.9899, 0.846], ["O", 0.2125, 0.8619, 0.5344], ["Ba", 0.7188, 0.7871, 0.782], ["Sr", 0.9692, 0.0552, 0.7251], ["O", 0.8467, 0.192, 0.5369], ["Ba", 0.9279, 0.1629, 0.6245], ["O", 0.2308, 0.3723, 0.6494], ["O", 0.6597, 0.8633, 0.5362], ["O", 0.7317, 0.7811, 0.5889], ["Ba", 0.5512, 0.1671, 0.6112], ["O", 0.8704, 0.3635, 0.782], ["O", 0.7061, 0.0675, 0.5942], ["Ba", 0.351, 0.2001, 0.9482], ["O", 0.5564, 0.0533, 0.8128], ["Ba", 0.5704, 0.5877, 0.8597], ["Ba", 0.5829, 0.8269, 0.7224], ["Ba", 0.7157, 0.5596, 0.7306], ["Sr", 0.9887, 0.6144, 0.7767], ["O", 0.878, 0.715, 0.9668], ["Sr", 0.6042, 0.0571, 0.9496], ["Ba", 0.8906, 0.0197, 0.5683], ["O", 0.2223, 0.6259, 0.9232], ["Ba", 0.8173, 0.8651, 0.6689], ["O", 0.1626, 0.1195, 0.5875], ["Ba", 0.3311, 0.6088, 0.8054], ["Sr", 0.1548, 0.7621, 0.9471], ["O", 0.9236, 0.119, 0.8334], ["Ba", 0.6437, 0.3256, 0.7954], ["Sr", 0.9859, 0.7705, 0.5526], ["O", 0.9877, 0.9835, 0.7873], ["O", 0.9613, 0.5856, 0.7345], ["Ba", 0.0694, 0.3753, 0.683], ["Sr", 0.6034, 0.0337, 0.5538], ["O", 0.0096, 0.6778, 0.592], ["O", 0.3713, 0.0433, 0.6455], ["Ba", 0.4752, 0.569, 0.6663], ["Ba", 0.8373, 0.5114, 0.6719], ["Ba", 0.154, 0.9318, 0.6138], ["O", 0.7033, 0.6042, 0.6499], ["O", 0.3748, 0.8549, 0.9753], ["Ba", 0.932, 0.942, 0.9481], ["O", 0.4981, 0.1385, 0.9203], ["O", 0.5993, 0.2551, 0.9687], ["O", 0.4676, 0.7019, 0.7644], ["Ba", 0.0956, 0.5432, 0.6217], ["O", 0.363, 0.6275, 0.5929], ["Sr", 0.5651, 0.8276, 0.6101], ["Ba", 0.3176, 0.021, 0.891], ["O", 0.4481, 0.1777, 0.766], ["Ba", 0.4635, 0.6501, 0.9408], ["O", 0.4822, 0.5598, 0.7107], ["Ba", 0.7377, 0.4799, 0.9471], ["O", 0.6582, 0.8519, 0.9648], ["O", 0.5803, 0.2299, 0.5312], ["O", 0.1841, 0.0636, 0.7101], ["Sr", 0.1718, 0.2795, 0.8372], ["Ba", 0.7764, 0.4029, 0.5588], ["Sr", 0.2331, 0.1352, 0.7873], ["O", 0.5258, 0.4845, 0.9645], ["O", 0.8622, 0.102, 0.6902], ["Ba", 0.0985, 0.7947, 0.7104], ["O", 0.8449, 0.1683, 0.9634], ["Ba", 0.6683, 0.124, 0.675], ["O", 0.0349, 0.0035, 0.5347], ["Sr", 0.3212, 0.9368, 0.8276], ["Sr", 0.763, 0.6113, 0.6089], ["O", 0.2045, 0.3365, 0.7948], ["Sr", 0.3219, 0.6626, 0.8829], ["Ba", 0.0476, 0.373, 0.9399], ["O", 0.7714, 0.6105, 0.5349], ["O", 0.8684, 0.3316, 0.6476], ["O", 0.3286, 0.5134, 0.851], ["Ba", 0.954, 0.9146, 0.8291], ["O", 0.3321, 0.3343, 0.5217], ["O", 0.2261, 0.7621, 0.7973], ["Ba", 0.4879, 0.9543, 0.7717], ["O", 0.3336, 0.625, 0.5345], ["O", 0.5558, 0.8333, 0.6548], ["Ba", 0.3099, 0.1168, 0.5538], ["O", 0.3951, 0.9754, 0.5805], ["Sr", 0.2564, 0.7294, 0.5654], ["Ba", 0.8544, 0.3063, 0.7366], ["O", 0.138, 0.9516, 0.925], ["O", 0.1894, 0.3138, 0.9656], ["O", 0.0575, 0.3475, 0.5939], ["O", 0.0827, 0.3164, 0.7276], ["O", 0.225, 0.0927, 0.8314], ["O", 0.1668, 0.0043, 0.9805], ["Ba", 0.307, 0.3726, 0.6056], ["O", 0.7496, 0.5774, 0.7776], ["Sr", 0.3506, 0.8447, 0.6675], ["O", 0.5329, 0.6718, 0.8976]]}, "definitions": "The barrier for holes is the channel's valence edge less the insulator's, and that for electrons is the insulator's conduction edge less the channel's. By our own rule, the glass's valence edge passes over one filled level for every 20 anions, which in oxides usually puts it 0.2 to 0.7 eV under the highest, and with nitrogen can put it further. Its conduction edge passes over up to as many empty levels that are spread over fewer than ten atoms.", "run_times": ["r²SCAN and HSE06 on the channel's crystal (4 atoms): 11 s on 16 vCPUs (Intel Xeon).", "melt, quench and vibrations of the glass with PET-MAD, 6 runs (92 atoms): 1,122 to 1,205 s each on 4 vCPUs (AMD EPYC, Intel Xeon).", "r²SCAN relaxation of the glass in the DFT code, 6 runs (92 atoms): 292 to 1,151 s each on 16 vCPUs (AMD EPYC, Intel Xeon).", "levels of the glass in the DFT code, once with HSE06 and twice with dielectric-dependent PBE0, 6 runs (92 atoms): 361 to 1,125 s each on 16 vCPUs (AMD EPYC, Intel Xeon).", "melt and quench of the insulator on the channel with PET-MAD, 10 runs (277 atoms): 1,008 to 3,112 s each on 16 vCPUs (AMD EPYC).", "r²SCAN relaxation of the stack in the DFT code, 10 runs (367 atoms): 576 to 1,759 s each on 16 vCPUs (AMD EPYC, Intel Xeon)."]}